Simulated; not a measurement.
{"formula": "Cs2KPuCl6", "space_group": "P2_1/c", "property": "Bader charges", "method": {"name": "r²SCAN+U (U = 1 eV on Pu), with Bader's analysis of the density", "program": "our DFT code", "known_error": "In our tests on over 100 crystals, our DFT code's and VASP's mean charges of an element differed by 0.01 e in the median, and by about 0.3 e at most, in perchlorates, where our DFT code's match a calculation with all the electrons."}, "notes": ["A Bader charge is not an oxidation state: in a salt it's usually smaller, and in an alloy it also counts how the atoms share the space.", "Our own script averages the atoms' charges, and gives any maximum of the density on a bond between two like atoms of a non-metal or metalloid to those atoms.", "The values leave out spin–orbit coupling.", "The remaining notes are on the crystal's structure and ground state.", "With spin–orbit coupling a gap in r²SCAN+U is usually too narrow, so it needn't be nearer the real one than the gap without.", "r²SCAN+U can choose the wrong magnetic order, or give one to a crystal that really has none."], "caution": "The crystal's structure or ground state is in some doubt; see the notes after the results.", "structure": {"cell": {"a": 7.838, "b": 8.123, "c": 13.797, "beta": 124.67}, "sites": [["Cs", "4e", 0.2655, 0.0536, 0.7504], ["K", "2a", 0, 0, 0], ["Pu", "2d", 0.5, 0, 0.5], ["Cl", "4e", 0.1931, 0.0177, 0.2636], ["Cl", "4e", 0.2557, 0.6901, 0.0368], ["Cl", "4e", 0.3502, 0.2226, 0.0381]], "relaxed_in": "r²SCAN+U (U = 1 eV on Pu)", "starting_structure": "a calculated one from the Alexandria database"}, "values": {"mean_charges_e": {"Cs": 0.89, "K": 0.86, "Pu": 2.06, "Cl": -0.78}, "mean_basin_volumes_Å3": {"Cs": 41.1, "K": 20.9, "Pu": 20.3, "Cl": 38.1}}, "ground_state": {"method": "r²SCAN+U", "program": "our DFT code", "energy_above_hull_meV_per_atom": 0, "magnetic_order": "ferromagnetic", "kind_of_order_is_decided_in_this_method": false}, "notes_on_the_results": {"notes": ["The basins leave out 3% of the cell, where the density is under 0.001 electrons per bohr³.", "The remaining notes are on the crystal's structure and ground state.", "The ground state's moments on plutonium are the spins alone, without the orbital moments that spin–orbit coupling brings. The real moments on plutonium, and their order, may be quite different, or they may vanish.", "The magnetic order is undecided, since the lowest states are too close to rank with confidence. The spins lie 7.8 Å or more apart and hardly couple, so they would be paramagnetic at all but the lowest temperatures."]}, "run_times": {"this_property": ["Our DFT code, r²SCAN+U single point with Bader charges (20 atoms, 72 k-points, spin-polarised): 79 s on 16 vCPUs (Intel Xeon)."]}}